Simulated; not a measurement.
{"formula": "Ge3F8", "space_group": "P2_1/c", "property": "point defect", "of": {"defect": "O on F's site", "site": ["F", "4e", 0.0159, 0.5602, 0.3623]}, "method": {"name": "DD-RSH-CAM supercell at one k-point, with the atoms held where r²SCAN+rVV10 left them after a search in PBEsol, and corrected for its size", "program": "VASP 6.6.1, with our DFT code for the band gap and the permittivities, and pydefect 0.10.1 for the correction", "known_error": "Four deep acceptors' levels were 0.4 to 1.2 eV deeper than measured."}, "notes": ["Charges from +1 to −1 were calculated, in a supercell of 88 atoms whose images lie 10.1 Å apart. There, at one mean-value k-point, away from Γ, VASP relaxed twelve defect structures with PBEsol, and then, with r²SCAN+rVV10, the best at each charge that the defect held. A relaxation stops, often at its first step in the second functional, once it is predicted to gain under 4 meV more in the first or 8 meV in the second, and that gain is counted. One that runs out of steps may have up to 50 meV left. The size correction (after Kumagai and Oba) uses a static permittivity of 6 to 34 by axis. Of three sites it is on the one that is lowest at a charge of −1, by 0.05 and 0.16 eV in PBEsol. Its other charges were started only there, and on another site its levels may differ. Of the four sites that F has, only three were calculated.", "VASP then ran DD-RSH-CAM on four of the defect's structures and on the perfect cell, with the atoms held. Those are the states that were stable in r²SCAN or might become so, and the hybrid hasn't tested any other charge. The valence-band top is the perfect cell's highest level, moved by r²SCAN's step from its k-point to the true top, and the gap of 8.0 eV is DD-RSH-CAM's by our DFT code. DD-RSH-CAM's share of exact exchange falls from 100% at short range to 36% at long range, which is the inverse of the crystal's electronic permittivity, and is half way between at 0.4 Å.", "Only the nearest neighbours are listed, so longer bonds may be left out.", "In our tests on seven alkali halides, DD-RSH-CAM's gap was within 0.45 eV of the measured one in five, and 0.8 and 1.3 eV too wide in the two fluorides. So this gap may be too wide, and levels may lie nearer one edge or both than is given.", "The remaining notes are on the crystal's structure and ground state.", "The gap of a halide in r²SCAN+rVV10 is typically 25 to 35% too narrow, by our tests."], "caution": "Some of these results are doubtful; see the notes after them.", "values": {"host_band_gap_eV": 7.96, "stable_charges": [1, -1], "transition_levels": [{"charges": "+1/-1", "above_valence_band_eV": 3.39, "below_conduction_band_eV": 4.57}]}, "structure": {"cell": {"a": 4.86, "b": 5.038, "c": 12.606, "beta": 111.89}, "sites": [["Ge", "2a", 0, 0, 0], ["Ge", "4e", 0.3748, 0.0926, 0.3317], ["F", "4e", 0.0159, 0.5602, 0.3623], ["F", "4e", 0.219, 0.6952, 0.0584], ["F", "4e", 0.3317, 0.1867, 0.0375], ["F", "4e", 0.4127, 0.0799, 0.752]], "relaxed_in": "r²SCAN+rVV10", "starting_structure": "a calculated one from the Materials Project"}, "ground_state": {"method": "r²SCAN+rVV10", "program": "our DFT code", "energy_above_hull_meV_per_atom": 0, "magnetic_order": "none"}, "notes_on_the_results": {"notes": ["As the Fermi level rises through the gap, the defect's charge goes from +1 to −1. (+1/−1) lies 3.39 eV above the valence-band top and 4.57 eV below the conduction-band bottom. It takes more than one electron at once (negative U), and there the charge 0 lies 0.37 eV higher.", "Counting from the valence-band top, the study from r²SCAN+rVV10's energies, in HSE06's gap of 5.9 eV, has (+1/0) unsettled at 1.34 eV; (0/−1) at 2.37 eV. That puts (0/−1) 3.50 eV below HSE06's conduction-band bottom. That study's energy at a charge of 0 isn't plain r²SCAN's, whose self-interaction tends to spread a carrier. The trapped hole's energy is taken from its orbital, as calculated in the same structure without that carrier.", "At a charge of −1, it has 2 Ge at 1.82 to 1.91 Å, where F had 1 Ge at 1.79 Å, and lies 0.4 Å off the site. At a charge of +1, it has 2 Ge at 1.75 to 1.87 Å, where F had 1 Ge at 1.79 Å, and lies 0.4 Å off the site, and one Ge atom has moved 1.3 Å off its site.", "At a charge of +1, DD-RSH-CAM leaves a force of 1.7 eV/Å, net of any in the perfect cell, on an atom, so that state might gain up to some tenths of an eV by relaxing. With self-interaction taken out, the study in r²SCAN traps a hole 2.37 eV from the valence-band top, at a charge of 0. Methods can differ by half an eV or more on such a carrier, even on one structure."]}, "run_times": {"this_property": ["Our DFT code, r²SCAN DFPT permittivity and Born charges with their ground state (22 atoms, 32 k-points, further k-points of its own for the field's response): 14 s on 16 vCPUs (AMD EPYC).", "Our DFT code, RPA@r²SCAN dielectric matrix at one q-point with its ground state (22 atoms, 4 k-points, 1,195 empty bands, 150 eV screening cutoff): 45 s on 16 vCPUs (AMD EPYC).", "Our DFT code, DD-RSH-CAM single point (22 atoms, 18 k-points): 54 s on 16 vCPUs (AMD EPYC).", "Our DFT code, DD-RSH-CAM's screened stand-in single point with band energies (22 atoms, 18 k-points, bands at 5 k-points): 2.0 min on 16 vCPUs (AMD EPYC).", "Our DFT code, r²SCAN single point (22 atoms, 32 k-points): 11 s on 4 vCPUs (AMD EPYC).", "Our DFT code, r²SCAN single point (22 atoms, 128 k-points): 10 s on 16 vCPUs (AMD EPYC).", "Our DFT code, r²SCAN single point with band energies, 3 runs (22 atoms, 32 k-points): from 8 s (bands at 27 k-points) to 13 s (bands at 91 k-points) on 16 vCPUs (AMD EPYC), summing to 31 s.", "Our DFT code, HSE06 single point with band energies (22 atoms, 18 k-points, bands at 3 k-points): 80 s on 16 vCPUs (AMD EPYC).", "Our DFT code, r²SCAN single point with band energies (22 atoms, 64 k-points, bands at 4 k-points): 3 s on one H100 GPU.", "Our DFT code, r²SCAN DFPT Γ-point phonons, permittivity and Born charges with their ground state (22 atoms, 32 k-points, further k-points of its own for the field's response): 2.0 min on 16 vCPUs (Intel Xeon).", "pydefect, finite-size charge corrections, 26 runs: 2 to 4 s each on 4 vCPUs, summing to 62 s.", "Its runs, timed or not, include those on the perfect crystal, and the semilocal search for the defect's structures."]}}